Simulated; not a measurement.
{"formula": "La2NiPd", "space_group": "P2_1/m", "property": "orbital make-up of the electronic states", "method": {"name": "r²SCAN, with Löwdin's projections of the states", "program": "our DFT code", "known_error": "In our tests on 61 crystals, our DFT code and VASP agreed within 0.05 eV on a centre and 1 point on a share nine times in ten, but another choice of orbitals often changes a share by 10 to 60% of itself, and typically moves a centre by 0.1 eV, or by 0.3 for an early metal's d and 0.7 for a metal's p."}, "notes": ["Our DFT code projects the states on free atoms' orbitals, made orthogonal by Löwdin's method, and our own script averages over energy, so counts and shares are approximate.", "A shell's centre is the mean energy of the middle 80% of its filled states, over all its element's atoms, and its marks are the means around their 10% and 90% points. Its count includes its share of the bonds, so a formally empty shell has one too.", "Energies are from the Fermi level, and states are counted down to −12 eV, or −17 for La 5d. A shell may have gaps between its marks, so its centre is a mean and needn't be a level. Weight in a distant band can pull a mark far out, and the centre too.", "Densities of states are of both spins, and are converged to about 5%, except beside narrow peaks and in dips. Those at the Fermi level are averaged over about 0.1 eV, so beside a steep edge they take in its tail.", "The rest of the states lies in shells that aren't named, such as most elements' outer s, or in no orbital, as between the atoms. Most metals' empty p shells aren't projected on, so their neighbours' counts and shares take in part of that weight.", "The d shell of La is wide enough to take in part of the neighbours' states, so its weight in the filled states and at the Fermi level can be too high.", "The f shell of La is empty in the free atom, so its count is mixed in from other states, and its weight in the filled states and at the Fermi level depends much on the projection."], "values": {"filled_shells": {"La 5d": {"electrons_per_atom": 2.2, "centre_eV": -2.03, "lower_mark_eV": -3.9, "upper_mark_eV": -0.3}, "La 4f": {"electrons_per_atom": 0.2, "centre_eV": -1.84, "lower_mark_eV": -3.7, "upper_mark_eV": -0.2}, "Ni 3d": {"electrons_per_atom": 8.9, "centre_eV": -1.68, "lower_mark_eV": -2.3, "upper_mark_eV": -1.3}, "Pd 4d": {"electrons_per_atom": 9.2, "centre_eV": -3.56, "lower_mark_eV": -4.0, "upper_mark_eV": -2.6}}, "states_at_the_fermi_level_per_eV_per_atom": 0.75, "mean_states_per_eV_per_atom_in_ranges_from_the_fermi_level": {"−1.5 to 0 eV": 0.72, "−0.3 to 0 eV": 0.72, "0 to 0.3 eV": 0.87, "0 to 1.5 eV": 1.12}, "shares_at_the_fermi_level_percent": {"La 5d": 61, "Ni 3d": 9, "La 4f": 6, "Pd 4d": 4, "the rest": 21}, "states_at_the_fermi_level_per_eV_per_atom_of_its_element": {"La 5d": 0.91, "La 4f": 0.087, "Ni 3d": 0.26, "Pd 4d": 0.11}}, "structure": {"cell": {"a": 5.87, "b": 4.472, "c": 7.857, "beta": 110.12}, "sites": [["La", "2e", 0.2271, 0.25, 0.4384], ["La", "2e", 0.2352, 0.25, 0.9278], ["Ni", "2e", 0.6633, 0.25, 0.2917], ["Pd", "2e", 0.6688, 0.25, 0.7902]], "relaxed_in": "r²SCAN", "starting_structure": "a calculated one from the Alexandria database"}, "ground_state": {"method": "r²SCAN", "program": "our DFT code", "energy_above_hull_meV_per_atom": 16, "magnetic_order": "none"}, "notes_on_the_results": {"notes": ["Within 1.5 eV of the Fermi level the density of states, per eV and atom and averaged over about 0.1 eV, is highest (3.42) at the lower end of that range. Within 1.5 eV of the Fermi level it is lowest (0.19) at −0.85 eV."]}, "run_times": {"this_property": ["Our DFT code, r²SCAN single point with density of states (8 atoms, 280 k-points, 1,620-point k-mesh for the density of states): 31 s on 16 vCPUs (AMD EPYC)."]}}